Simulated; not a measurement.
{"formula": "Li2NiO2", "space_group": "P-3m1", "property": "magnetic ground state among collinear orders", "method": {"name": "r²SCAN+U (U = 2.4 eV on Ni)", "program": "dft", "known_error": "On oxides and halides with a U in our tests, it told rightly whether a magnet has a net moment or is an antiferromagnet in 158 of 184, missed measured ordered moments by 0.3 μB on average, and gave an order to 10 of 11 that really have none. Its competing phases and elements may have used any of our builds. Put on one zero, their energies agreed within 0.13 meV per atom in nine of ten, but about one magnetic run in fifty ended in another state."}, "notes": ["The moments are spins alone, and a site's is that within a sphere whose radius is about 0.4 of its atom's shortest bond.", "In our tests on oxides of divalent Mn or Ni, the gap in r²SCAN with a U was mostly too narrow, by up to 1.8 eV."], "caution": "Some of these results are doubtful; see the notes after them.", "structure": {"cell": {"a": 3.089, "c": 5.026}, "sites": [["Li", "2d", "1/3", "2/3", 0.3582], ["Ni", "1a", 0, 0, 0], ["O", "2d", "1/3", "2/3", 0.7652]], "relaxed_in": "r²SCAN+U (U = 2.4 eV on Ni)", "starting_structure": "a calculated one from the Materials Project"}, "values": {"magnetic_order": "antiferromagnetic", "kind_of_order_is_decided_in_this_method": true, "net_moment_μB_per_formula_unit": 0.0, "site_moments_μB": {"Ni": [1.69, -1.69], "O": [0.13, -0.13]}, "list_of_orders": [{"order": "the ground state's order (spins opposed in none of the Ni–Ni pairs at 3.09 Å and all at 5.03 Å)", "energy_meV_per_magnetic_atom": -0.8}, {"order": "parallel spins", "energy_meV_per_magnetic_atom": 0}, {"order": "spins opposed in 1/3 of the Ni–Ni pairs at 3.09 Å and none at 5.03 Å", "energy_meV_per_magnetic_atom": 5.1}, {"order": "spins opposed in 1/3 of the Ni–Ni pairs at 3.09 Å and all at 5.03 Å", "energy_meV_per_magnetic_atom": 5.5}]}, "ground_state": {"method": "r²SCAN+U", "program": "dft", "energy_above_hull_meV_per_atom": 0}, "notes_on_the_results": {"notes": ["By their coarse meshes of k-points, the list's energies can be several meV off.", "Spins are parallel out to 3.09 Å, and opposed in all of the Ni–Ni pairs at 5.03 Å and in none at 5.35 Å. The spins form alternating (001) layers, 5.0 Å apart.", "This is the lowest state found from eight collinear starts. The list's distances and energies, per Ni, are from rougher runs with fewer k-points, on the structure relaxed from parallel spins. With the full k-points, and relaxed only where that promised a gain, this state lies 0.8 meV per Ni below parallel spins. Relaxing this order promised next to no gain, so its structure is the one to which the parallel start relaxed. The list leaves out further states, from +11.2 up."]}}